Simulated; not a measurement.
{"material": "amorphous SiO₂/largely crystalline HfO₂ with an oxide layer of 75% Ge and 25% Sr", "family": "dipole layers between amorphous silica and largely crystalline hafnia", "design": {"dopant": "Ge", "codopant": "Sr", "share": 25}, "added_cations_1e14_per_cm2": {"Ge": 5.44, "Sr": 1.81}, "method": "Learned potentials made this structure. NEP89 quenched the two films, and PET-MAD relaxed them, and then, with every mass set to 25 u, melted the middle of the stack at 5000 K, held it at 3200 K for 4.5 ps, cooled it to 1400 K in 9 ps and then to 100 K, and relaxed it. r²SCAN at 500 eV (PAW, Γ point, dipole correction) then relaxed it for up to 12 steps, towards 0.12 eV/Å. Atoms tagged 0 stayed where the potentials put them, and those tagged 2 moved as one body. The undoped stacks' and crystalline oxides' values were calculated beforehand in the DFT code, with the same PAW files. A threshold shift is the vacuum step of a blank, which is the same stack with a layer of HfO₂, less this stack's.", "check_against_measurements": "This method missed its check: for six elements, differences between mean shifts were 0.32 V off, where 0.25 was allowed and predicting no change gives 0.44. That supports a large change's direction, and not its size. The other quantities are unchecked. No measured shift was compared for Ge. Measured with Sr alone, in other stacks: the most negative of five caps of unknown dose (Kirsch et al., Applied Physics Letters, 2008), whose shifts were 0.25 to 0.6 V in size (Sivasubramani et al., VLSI Symposium 2007).", "limits": "There is no silicon channel, gate metal or fixed charge, and the layer was put at the interface by hand. The potentials have no explicit long-range electrostatics. PET-MAD's energies favour large dipoles more than r²SCAN's do, so it probably exaggerates differences between layers. The slab's free faces can set its gap. The melt's height is fixed by an assumed volume for each oxide, which the added thickness mostly repeats.", "note": "This is one small glass. Its step scatters from glass to glass by 0.6 to 1.2 V, depending on the layer, so only the mean of many is a prediction. A state's shares are as the DFT code divides it among the atoms, and another division would give other shares.", "zero_of_the_shifts": "The blank only adds HfO₂ to HfO₂, which should shift nothing, yet its vacuum step lies 0.26 ± 0.05 V from that of the stack with no layer, for an unknown cause. So the zero of these shifts is unsure by about that much, and those from the blank were mostly more negative than the measured ones.", "threshold_shift_of_all_cells_V": {"mean": -0.5, "standard_error": 0.07, "cells": 128, "mean_from_the_stack_with_no_layer": -0.235}, "r2SCAN": {"vacuum_step_hafnia_less_silica_eV": -1.382, "slab_gap_eV": 3.442, "highest_filled_state_shares": {"Si": 0.04, "O": 0.94, "Hf": 0.0, "Ge": 0.0, "Sr": 0.02}, "lowest_empty_state_shares": {"Si": 0.01, "O": 0.44, "Hf": 0.5, "Ge": 0.05, "Sr": 0.0}, "threshold_shift_V": -0.036, "largest_force_left_eV_per_angstrom": 0.103, "dopants": {"Ge": {"effective_coordination_number": 4.26, "oxygen_bond_angstrom": 1.768, "share_of_its_oxygens_on_Si": 0.57, "share_of_its_oxygens_on_Hf": 0.24}, "Sr": {"effective_coordination_number": 5.0, "oxygen_bond_angstrom": 2.489, "share_of_its_oxygens_on_Si": 0.67, "share_of_its_oxygens_on_Hf": 0.25}}, "Si_O_Si_bridges": 39, "oxygens_on_one_Si": 18, "O_O_bonds": 0}, "structure_from_the_learned_potentials": {"cell_angstrom": [10.5, 10.5, 29.0], "elements": "Si O O Si Si Si Si O O Si Si O Si O O O O O O Si O O Si O O O O Si O Si O Si O O O O O O Si O O O Si O Si O Si Si O Si O Si Si O O Si O O O O O O O Si O Si O O O O O O O O O Hf Hf Hf O O O Hf O Hf O Hf O Hf Hf Hf O O O Hf O O Hf Hf O O Hf Hf O O O Hf O O Hf O O Hf O O O O O Hf Hf O O Hf O O Hf O O Hf Hf O O O O O O O O O O O Hf O O O Ge O Ge Ge O O O O O O O Ge O Ge O Sr O O Sr O O Ge", "tags": "0001100000110101011101100110010111110111010011111000110111100100101010101212122222122221221121121121212111221112112121221122122221112112112111221111111111111111111111", "positions_angstrom": [[0.76, 0.581, 5.889], [4.452, 4.374, 8.055], [8.65, 3.185, 6.778], [3.006, 4.288, 14.078], [0.186, 5.586, 9.676], [4.683, 7.5, 6.588], [5.706, 1.906, 5.981], [0.191, 9.733, 6.596], [2.17, 0.05, 5.236], [8.631, 1.666, 6.189], [6.944, 6.269, 10.819], [3.617, 6.53, 10.461], [9.533, 9.768, 7.738], [9.323, 4.372, 13.494], [4.379, 6.017, 5.976], [0.288, 5.01, 11.197], [1.183, 1.844, 6.814], [9.344, 2.36, 15.237], [8.276, 5.539, 11.341], [6.335, 1.636, 13.661], [5.341, 3.475, 5.717], [5.541, 10.37, 9.659], [4.129, 5.22, 11.296], [3.704, 10.429, 7.491], [3.813, 7.754, 7.944], [5.528, 1.153, 12.306], [10.124, 7.147, 9.866], [9.352, 4.511, 7.382], [2.787, 3.875, 6.078], [3.075, 6.651, 16.218], [4.206, 8.718, 5.598], [9.594, 5.357, 12.279], [10.214, 9.749, 9.199], [7.88, 8.581, 13.773], [7.858, 0.959, 13.678], [6.942, 3.17, 13.475], [7.197, 1.58, 5.439], [6.517, 7.417, 11.819], [2.763, 2.764, 9.852], [5.745, 5.17, 10.934], [8.646, 0.603, 7.431], [3.557, 3.857, 10.711], [1.56, 3.396, 7.026], [2.054, 3.38, 8.571], [2.824, 7.093, 9.147], [10.048, 6.766, 12.971], [0.428, 8.592, 10.078], [6.732, 8.786, 12.624], [1.958, 8.397, 9.586], [7.62, 7.162, 7.737], [9.89, 1.242, 5.196], [4.726, 0.668, 8.522], [6.369, 0.644, 10.934], [2.648, 5.373, 15.278], [8.622, 8.436, 7.734], [1.205, 9.596, 12.959], [7.133, 6.678, 9.243], [3.82, 1.642, 9.436], [3.794, 5.171, 12.893], [9.582, 4.357, 8.978], [0.354, 4.46, 6.746], [0.08, 9.29, 14.156], [4.675, 0.869, 5.262], [4.265, 4.461, 6.43], [0.441, 9.139, 11.597], [3.661, 10.243, 5.866], [1.613, 5.938, 8.907], [8.454, 5.859, 7.153], [4.1, 7.539, 15.324], [5.608, 1.663, 7.598], [5.735, 1.284, 15.128], [6.298, 7.531, 6.85], [10.167, 4.864, 20.081], [6.555, 1.577, 23.802], [7.453, 8.699, 19.88], [5.117, 1.576, 22.276], [6.146, 1.627, 18.531], [10.373, 5.071, 22.272], [6.229, 10.325, 21.989], [9.0, 5.07, 23.74], [3.704, 6.831, 21.797], [10.367, 1.575, 22.273], [1.738, 3.479, 18.372], [5.115, 8.577, 22.282], [3.702, 10.329, 21.794], [7.702, 10.324, 23.374], [8.962, 3.316, 21.789], [3.627, 6.769, 19.663], [7.705, 6.823, 23.374], [7.706, 3.32, 23.372], [10.04, 8.611, 20.045], [3.387, 10.238, 15.124], [3.744, 8.581, 23.754], [0.957, 5.295, 18.697], [9.733, 2.731, 17.907], [8.955, 6.826, 21.79], [3.67, 10.441, 19.606], [8.641, 10.328, 19.59], [1.303, 8.576, 23.801], [3.913, 6.234, 17.627], [2.452, 6.826, 23.379], [8.716, 3.204, 19.72], [6.238, 3.324, 21.981], [1.904, 1.48, 16.656], [2.009, 9.921, 18.646], [3.393, 3.319, 19.634], [0.989, 3.323, 21.981], [6.561, 5.072, 23.802], [0.966, 1.448, 18.344], [1.737, 7.473, 16.687], [2.49, 5.068, 20.072], [2.454, 3.323, 23.375], [4.458, 8.585, 20.021], [10.03, 10.26, 17.924], [0.982, 6.825, 21.988], [1.725, 7.196, 19.259], [0.98, 10.326, 21.988], [8.428, 7.066, 19.78], [2.45, 10.327, 23.378], [8.996, 8.575, 23.744], [5.017, 5.218, 20.012], [3.782, 1.421, 15.956], [3.745, 1.576, 23.75], [3.711, 3.322, 21.793], [6.192, 4.954, 18.365], [6.23, 6.826, 21.991], [1.309, 5.073, 23.801], [10.366, 8.576, 22.274], [5.122, 5.073, 22.277], [9.872, 2.084, 12.367], [7.272, 3.272, 18.174], [10.098, 1.553, 20.102], [8.952, 10.326, 21.787], [4.773, 3.349, 18.112], [4.904, 1.583, 20.169], [6.556, 8.575, 23.804], [2.391, 1.568, 19.838], [7.623, 5.092, 19.827], [1.303, 1.579, 23.803], [7.539, 1.575, 20.081], [0.705, 8.542, 18.134], [9.805, 6.871, 18.225], [3.749, 5.074, 23.746], [8.996, 1.57, 23.747], [8.821, 6.245, 16.798], [3.777, 3.07, 14.783], [3.858, 8.87, 14.223], [8.676, 2.668, 13.525], [2.509, 8.629, 13.12], [1.68, 3.6, 13.368], [1.622, 2.143, 10.804], [9.24, 7.611, 15.776], [7.189, 9.853, 11.526], [5.377, 9.1, 13.42], [1.618, 0.646, 13.081], [1.099, 2.212, 12.453], [7.153, 1.847, 10.321], [9.473, 7.941, 14.061], [7.388, 0.202, 17.957], [6.458, 3.613, 9.051], [4.489, 0.592, 17.818], [7.329, 6.64, 17.805], [8.401, 10.488, 15.802], [10.404, 5.045, 16.736], [8.001, 4.755, 16.212], [9.386, 3.613, 16.412]]}, "structure_after_r2SCAN": {"cell_angstrom": [10.5, 10.5, 29.0], "elements": "Si O O Si Si Si Si O O Si Si O Si O O O O O O Si O O Si O O O O Si O Si O Si O O O O O O Si O O O Si O Si O Si Si O Si O Si Si O O Si O O O O O O O Si O Si O O O O O O O O O Hf Hf Hf O O O Hf O Hf O Hf O Hf Hf Hf O O O Hf O O Hf Hf O O Hf Hf O O O Hf O O Hf O O Hf O O O O O Hf Hf O O Hf O O Hf O O Hf Hf O O O O O O O O O O O Hf O O O Ge O Ge Ge O O O O O O O Ge O Ge O Sr O O Sr O O Ge", "tags": "0001100000110101011101100110010111110111010011111000110111100100101010101212122222122221221121121121212111221112112121221122122221112112112111221111111111111111111111", "positions_angstrom": [[0.76, 0.581, 5.889], [4.452, 4.374, 8.055], [8.65, 3.185, 6.778], [3.077, 4.273, 13.956], [0.203, 5.596, 9.64], [4.683, 7.5, 6.588], [5.706, 1.906, 5.981], [0.191, 9.733, 6.596], [2.17, 0.05, 5.236], [8.631, 1.666, 6.189], [6.977, 6.237, 10.791], [3.647, 6.551, 10.422], [9.533, 9.768, 7.738], [9.368, 4.402, 13.44], [4.379, 6.017, 5.976], [0.34, 5.007, 11.148], [1.183, 1.844, 6.814], [9.393, 2.36, 15.045], [8.308, 5.482, 11.27], [6.402, 1.643, 13.508], [5.341, 3.475, 5.717], [5.546, 10.322, 9.609], [4.158, 5.237, 11.234], [3.704, 10.429, 7.491], [3.813, 7.754, 7.944], [5.584, 1.138, 12.175], [10.136, 7.154, 9.844], [9.352, 4.511, 7.382], [2.787, 3.875, 6.078], [3.191, 6.637, 16.016], [4.206, 8.718, 5.598], [9.634, 5.361, 12.206], [10.221, 9.764, 9.185], [7.932, 8.64, 13.664], [7.926, 0.979, 13.469], [6.978, 3.188, 13.324], [7.197, 1.58, 5.439], [6.575, 7.365, 11.814], [2.796, 2.768, 9.828], [5.768, 5.15, 10.877], [8.646, 0.603, 7.431], [3.544, 3.879, 10.697], [1.56, 3.396, 7.026], [2.054, 3.38, 8.571], [2.826, 7.103, 9.127], [10.076, 6.797, 12.836], [0.433, 8.603, 10.052], [6.786, 8.791, 12.51], [1.964, 8.403, 9.58], [7.62, 7.162, 7.737], [9.89, 1.242, 5.196], [4.726, 0.668, 8.522], [6.429, 0.605, 10.824], [2.74, 5.298, 15.197], [8.622, 8.436, 7.734], [1.24, 9.648, 12.883], [7.141, 6.678, 9.229], [3.881, 1.669, 9.443], [3.84, 5.223, 12.825], [9.582, 4.357, 8.978], [0.354, 4.46, 6.746], [0.139, 9.316, 14.083], [4.675, 0.869, 5.262], [4.265, 4.461, 6.43], [0.426, 9.19, 11.555], [3.661, 10.243, 5.866], [1.625, 5.948, 8.869], [8.454, 5.859, 7.153], [4.187, 7.478, 15.052], [5.608, 1.663, 7.598], [5.849, 1.267, 14.989], [6.298, 7.531, 6.85], [10.291, 4.895, 19.814], [6.687, 1.613, 23.531], [7.584, 8.737, 19.659], [5.249, 1.612, 22.005], [6.273, 1.652, 18.272], [10.504, 5.107, 22.001], [6.361, 10.361, 21.718], [9.132, 5.106, 23.469], [3.835, 6.867, 21.526], [10.499, 1.611, 22.002], [1.867, 3.522, 18.119], [5.246, 8.613, 22.011], [3.833, 10.365, 21.522], [7.834, 10.36, 23.103], [9.093, 3.352, 21.518], [3.752, 6.807, 19.409], [7.837, 6.859, 23.103], [7.838, 3.356, 23.101], [10.169, 8.651, 19.777], [3.472, 10.188, 15.012], [3.876, 8.617, 23.483], [1.086, 5.34, 18.438], [9.852, 2.787, 17.661], [9.087, 6.862, 21.518], [3.782, 10.472, 19.349], [8.765, 10.366, 19.335], [1.435, 8.612, 23.53], [4.074, 6.264, 17.396], [2.584, 6.862, 23.107], [8.831, 3.244, 19.46], [6.37, 3.36, 21.71], [1.987, 1.526, 16.392], [2.116, 9.963, 18.396], [3.515, 3.365, 19.365], [1.121, 3.359, 21.71], [6.693, 5.108, 23.531], [1.085, 1.486, 18.096], [1.856, 7.464, 16.465], [2.607, 5.114, 19.813], [2.586, 3.359, 23.104], [4.58, 8.623, 19.764], [10.144, 10.303, 17.671], [1.113, 6.861, 21.717], [1.862, 7.247, 19.006], [1.111, 10.362, 21.716], [8.536, 7.096, 19.53], [2.582, 10.363, 23.107], [9.128, 8.611, 23.473], [5.131, 5.233, 19.748], [3.872, 1.414, 15.752], [3.877, 1.612, 23.479], [3.842, 3.358, 21.522], [6.311, 4.975, 18.094], [6.362, 6.862, 21.719], [1.44, 5.109, 23.53], [10.498, 8.612, 22.003], [5.253, 5.109, 22.006], [9.913, 2.188, 12.174], [7.389, 3.294, 17.924], [10.223, 1.591, 19.843], [9.084, 10.362, 21.516], [4.885, 3.367, 17.835], [5.031, 1.609, 19.905], [6.688, 8.611, 23.533], [2.519, 1.61, 19.576], [7.731, 5.117, 19.573], [1.435, 1.615, 23.532], [7.662, 1.608, 19.822], [0.817, 8.581, 17.889], [9.928, 6.888, 18.001], [3.881, 5.11, 23.475], [9.127, 1.606, 23.476], [8.918, 6.273, 16.595], [3.91, 3.037, 14.538], [3.912, 8.863, 14.043], [8.712, 2.69, 13.357], [2.545, 8.678, 12.96], [1.72, 3.623, 13.28], [1.689, 2.08, 10.758], [9.302, 7.67, 15.621], [7.263, 9.807, 11.376], [5.417, 9.154, 13.245], [1.623, 0.697, 13.069], [1.13, 2.238, 12.377], [7.195, 1.808, 10.19], [9.524, 7.986, 13.913], [7.493, 0.208, 17.722], [6.488, 3.613, 9.004], [4.603, 0.612, 17.579], [7.428, 6.693, 17.586], [8.494, 10.488, 15.59], [10.494, 5.092, 16.477], [8.081, 4.791, 16.014], [9.485, 3.66, 16.163]]}, "run_times": ["melt and quench of 2 cells with the learned potential PET-MAD, 64 runs (166 atoms): 2,012 to 7,295 s each on 4 vCPUs (AMD EPYC, Intel Xeon).", "r²SCAN relaxation, 128 runs (166 atoms): 103 to 1,021 s each on 16 vCPUs (AMD EPYC, Intel Xeon).", "HSE06 single point, 4 runs (166 atoms): 735 to 802 s each on 16 vCPUs (AMD EPYC, Intel Xeon)."]}